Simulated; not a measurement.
{"property": "adsorption energy", "adsorbate": "benzotriazole", "adsorbate_name": "benzotriazole", "adsorbate_formula": "C6H5N3", "surface": "TiN(111), with a full layer of NH in the places of the next N", "series": ["Adsorption of aromatic rings on TiN(111), with a full layer of NH in the places of the next N, changing the ring", "Adsorption of benzotriazole on TiN(111), changing how the surface is ended"], "definition": "The energy of the slab with one adsorbate, less those of the relaxed clean slab and the free adsorbate, so that a negative one means binding. It has no zero-point, thermal or spin–orbit term.", "method": "Plane-wave PAW DFT, with a dipole correction and Gaussian smearing of 0.2 eV, extrapolated to none. r²SCAN+rVV10 relaxed the slabs at a cutoff of 570 eV with a shifted 2×2 mesh, and their energies are single points with a shifted 3×3 mesh. rev-vdW-DF2 and vdW-DF2 each relaxed the lowest structure and its references again, with no search of its own (so a looser form may be lower in it) and with the slab scaled to its own lattice, at 510 eV (570 for vdW-DF2). The free adsorbate is in a box, at Γ with 0.01 eV of smearing, relaxed from a conformer that the learned potential OrbMol chose. The DFT code's cutoffs are the middle of a smooth edge, and its single points have its search for lower electronic states. The slab's runs have no spin.", "slab": "The slab was cut from the bulk crystal, with 7 atomic layers, of which 4 are Ti. The lowest 3 are held at the bulk's places. A held layer of O covers its back. Its cell has 48 Ti, 48 N, 12 H and 12 O, and one adsorbate on one side, which is 1.08 per nm².", "search": "The learned potential PET-MAD with D3 and another learned potential proposed poses from 240 starts and 64 further moves. DFT took a few steps in 10 trials, and went on to relax 4. The search was for the whole molecule, and didn't look for its reactions, whose products may lie much lower. Starts were put in contact, so a barrier may lie between the gas and a structure here.", "known_errors": "This sort of face wasn't checked against measurements. On others r²SCAN+rVV10 mostly bound small adsorbates too strongly, with mean errors of 23% for atoms, radicals and CO on bare metals, 31% for other molecules there and 41% on bare conducting compounds. Against the RPA on its own structures, on Cu, Ru, Mo and TiN, r²SCAN+rVV10 bound molecules more strongly by 0.42 eV on average (44%, in 38 cases), and atoms and radicals by 0.45 eV (12%, in 17). rev-vdW-DF2 did so by 21% and 13%. In 70 random cases, two searches that were at least as thorough as this one differed by over 0.05 eV in five (by up to 1.2 eV, or about 50%), and in a sixth only one of them found a minimum with the molecule whole. So a lower structure is missed in a few per cent or more. In 25 cases, 1.3 to 2 times the area moved the energy by 0.02 eV on average (1%), and 0.19 at most. On ten metallic faces two more held layers moved CO's and O's energies by 0.06 eV on average (2%), and by 0.13 at most.", "notes": ["The full, ordered layer is an idealised ending."], "adsorption_energy_eV": {"r²SCAN+rVV10": -0.68, "rev-vdW-DF2": -0.58, "vdW-DF2": -0.6}, "agreement": "The 3 functionals agree on the sign. They span 0.10 eV, or 15% of r²SCAN+rVV10's value.", "log10_of_the_desorption_rate_per_s": {"about": "Only an estimate, which takes the binding energy for the barrier. Its prefactor of 1e16 per second is assumed, and could be off by two or three powers of ten. Each 0.1 eV of error in the energy is about another, and r²SCAN+rVV10 mostly binds too strongly, so the true rate is probably higher, and may lie outside the range. A reaction may come first.", "150 °C": {"r²SCAN+rVV10": 8, "range_over_the_functionals": [8, 9]}, "300 °C": {"r²SCAN+rVV10": 10, "range_over_the_functionals": [10, 11]}}, "in_r²SCAN+rVV10": {"geometry": {"about": "A bond here is a distance within 0.4 Å of the sum of two covalent radii, or 0.3 Å with H.", "binding": "No atom of it is within bonding distance of the surface. It donates 1 hydrogen bond and accepts 2 hydrogen bonds.", "hydrogen_bonds_ang": [{"adsorbate N–H···N": 2.17}, {"surface N–H···N": 2.38}, {"surface N–H···N": 2.39}], "height_of_its_lowest_N_over_the_outermost_N_ang": 2.5, "its_most_changed_bonds_free_and_adsorbed_ang": {"N–H": [[1.005, 1.023]]}, "largest_move_in_the_slab_but_for_H_ang": {"Ti": 0.03}, "shortest_distance_to_its_periodic_images_ang": 5.65}, "parts_of_the_energy_eV": {"straining_the_slab": 0.13, "straining_the_adsorbate": 0.03, "between_its_periodic_images_without_the_slab": -0.02, "joining_the_two_in_those_shapes": -0.82}, "rVV10's_term_within_the_whole_eV": -0.36, "bader_charges_e": {"net_on_the_adsorbate's_atoms": -0.04, "at_its_closest_bonds_before_and_after": {"adsorbate H (which had bonds to 1 N)": [0.45, 0.51], "surface N (which had bonds to 1 H and 3 Ti)": [-1.45, -1.47], "adsorbate N (which had bonds to 1 C, 1 H and 1 N)": [-0.84, -0.86], "surface H (which had bonds to 1 N)": [0.35, 0.37]}}, "dipole_of_the_free_adsorbate_debye": 4.06, "work_function_clean_and_covered_eV": [2.49, 3.23], "d_band_centre_of_the_clean_site_from_the_fermi_level_eV": {"Ti": 1.08}, "other_relaxed_structures": [{"binding": "No atom of it is within bonding distance of the surface. It accepts 1 hydrogen bond.", "energy_from_the_same_zero_eV": -0.67}, {"binding": "No atom of it is within bonding distance of the surface. It accepts 2 hydrogen bonds.", "energy_from_the_same_zero_eV": -0.66}], "structure": {"about": "In Å, from the slab's nearest atom, with z along the outward normal.", "cell_ang": [[10.347, 0.0, 0.0], [-5.174, 8.961, 0.0], [0.0, 0.0, 31.0]], "adsorbate": ["C -2.97 -0.47 4.35", "C -2.37 -1.19 3.30", "C -1.69 -0.56 2.27", "C -1.64 0.84 2.32", "N -1.10 1.80 1.53", "N -1.36 3.02 2.03", "N -2.03 2.91 3.14", "C -2.23 1.57 3.37", "C -2.91 0.91 4.41", "H -3.48 -1.01 5.13", "H -2.43 -2.27 3.30", "H -1.23 -1.12 1.47", "H -0.73 1.72 0.58", "H -3.36 1.47 5.21"], "nearest_atoms_of_the_slab": ["H 0.00 0.00 0.00", "H -0.21 3.56 0.01", "N -0.20 0.29 -0.95", "H -2.87 -1.21 0.04", "N -0.20 3.28 -0.96", "H -2.93 1.81 0.02", "H -0.14 -2.78 0.04", "N -2.80 1.78 -0.98", "N -2.79 -1.21 -0.97", "Ti 0.66 1.80 -2.01", "H -2.74 4.71 0.05", "N -0.19 -2.70 -0.97", "H 2.41 1.78 0.05", "Ti -1.92 0.29 -2.02", "Ti -1.92 3.27 -2.05", "N 2.39 1.78 -0.96", "N -2.78 4.76 -0.97", "H -2.81 -4.21 0.04", "N -1.06 1.77 -3.26", "Ti -1.91 -2.69 -2.03"]}}, "as_the_other_functionals_relaxed_it": {"rev-vdW-DF2": {"lattice_longer_by_percent": 0.1, "binding": "No atom of it is within bonding distance of the surface. It donates 1 hydrogen bond and accepts 1 hydrogen bond.", "distance_from_its_H_to_Ti_ang": 2.96}, "vdW-DF2": {"lattice_longer_by_percent": 2.5, "binding": "No atom of it is within bonding distance of the surface, and it has no ordinary hydrogen bond.", "distance_from_its_N_to_H_ang": 2.46}}, "orbital_levels_from_the_vacuum_eV": {"about": "An empty level within 1.2 eV of the vacuum is left out.", "r²SCAN+rVV10": {"free_adsorbate": {"highest_filled": -6.32, "lowest_empty": -2.14}}}, "runs_below": "They are those on the slab with its adsorbate, and any that ran out of memory. The references' had like inputs, and are left out with their warnings. The first steps were stopped after six on purpose, which the DFT code can call a failure.", "run_times": ["relaxations with a learned potential, and not DFT (134 atoms): 28 s on one shared H100.", "search for poses with the learned potential PET-MAD-S 1.6.0 and D3 (134 atoms): 1,745 s on 16 vCPUs (AMD EPYC).", "r²SCAN+rVV10 first steps from several poses in the DFT code, 3 runs (134 atoms): 627 to 825 s each on 8 vCPUs (AMD EPYC, Intel Xeon).", "r²SCAN+rVV10 relaxation, 4 runs (134 atoms): 306 to 2,499 s each on 8 vCPUs (Intel Xeon).", "run in the DFT code that needed more memory, 2 runs: 398 to 1,217 s each on 8 vCPUs (AMD EPYC, Intel Xeon).", "r²SCAN+rVV10 single point (134 atoms): 297 s on 16 vCPUs (AMD EPYC).", "r²SCAN+rVV10 single point, 3 runs (134 atoms): 612 to 991 s each on 8 vCPUs (AMD EPYC, Intel Xeon).", "rev-vdW-DF2 relaxation (134 atoms): 728 s on 8 vCPUs (AMD EPYC).", "rev-vdW-DF2 single point (134 atoms): 140 s on 8 vCPUs (Intel Xeon).", "vdW-DF2 relaxation (134 atoms): 931 s on 8 vCPUs (AMD EPYC).", "vdW-DF2 single point (134 atoms): 73 s on 16 vCPUs (AMD EPYC)."]}